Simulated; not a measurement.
{"formula": "C16H12ClNO2S", "space_group": "Cc", "property": "effective masses", "method": {"name": "r²SCAN+rVV10 without spin–orbit coupling or phonons, as the bare bands' conductivity masses, averaged over each edge's carriers at 300 K", "program": "The DFT code and BoltzTraP2 26.3.1"}, "notes": ["A carrier's mass is the harmonic mean over directions.", "The distance to the next band is the least at one k-point, among the states within 0.1 eV of the edge.", "A density-of-states mass gives the effective density of states at 300 K, and can lie under the conductivity mass where a band isn't parabolic.", "Values are capped at 50 mₑ. A heavier mass is only rough, and the interpolation's noise can make it far too light.", "Coordinates of k are in the reciprocal axes of the conventional cell."], "caution": "The crystal's structure or ground state is in some doubt; see the notes after the results.", "values": {"electron_mass_mₑ": 18, "electron_masses_by_direction_mₑ": {"along b": 9.1, "along c": 18, "along a": "over 50"}, "electron_density_of_states_mass_mₑ": 11, "effective_density_of_conduction_states_at_300_K_per_cm3": 9.6e+20, "conduction_bottom_at": "zone-boundary point k = (1, 0, 0)", "distance_to_the_next_conduction_band_eV": 0.0, "hole_mass_mₑ": 9.0, "hole_masses_by_direction_mₑ": {"along b": 3.3, "at 4° from c": 37, "at 4° from the normal to the bc plane": "over 50"}, "hole_density_of_states_mass_mₑ": 9.5, "effective_density_of_valence_states_at_300_K_per_cm3": 7.3e+20, "valence_top_at": "zone-boundary point k = (0.5, 0.5, 0)", "distance_to_the_next_valence_band_eV": 0.0}, "structure": {"cell": {"a": 23.927, "b": 4.102, "c": 13.991, "beta": 89.79}, "sites": [["C", "4a", 0, 0.0142, 0], ["C", "4a", 0.005, 0.2313, 0.6564], ["C", "4a", 0.0295, 0.1648, 0.5676], ["C", "4a", 0.0352, 0.425, 0.7273], ["C", "4a", 0.0866, 0.2821, 0.5441], ["C", "4a", 0.0927, 0.4434, 0.2017], ["C", "4a", 0.1156, 0.4758, 0.6141], ["C", "4a", 0.1661, 0.0946, 0.2833], ["C", "4a", 0.2124, 0.3217, 0.3201], ["C", "4a", 0.2643, 0.144, 0.3462], ["C", "4a", 0.2801, 0.0375, 0.4349], ["C", "4a", 0.3327, 0.1205, 0.9353], ["C", "4a", 0.357, 0.133, 0.8466], ["C", "4a", 0.4221, 0.4409, 0.6095], ["C", "4a", 0.4465, 0.3744, 0.5209], ["C", "4a", 0.4513, 0.3811, 0.1772], ["H", "4a", 0.0193, 0.0671, 0.9316], ["H", "4a", 0.0893, 0.2647, 0.3328], ["H", "4a", 0.1585, 0.0932, 0.8368], ["H", "4a", 0.1786, -0.0214, 0.2166], ["H", "4a", 0.1967, 0.4437, 0.3841], ["H", "4a", 0.2213, 0.4936, 0.7661], ["H", "4a", 0.2546, 0.0791, 0.4978], ["H", "4a", 0.3522, 0.2198, 0.9986], ["H", "4a", 0.3801, 0.355, 0.6252], ["H", "4a", 0.3971, 0.2331, 0.8266], ["H", "4a", 0.4237, 0.2352, 0.468], ["H", "4a", 0.4331, 0.3237, 0.2463], ["O", "4a", 0.0158, 0.4878, 0.8062], ["O", "4a", 0.108, 0.2126, 0.4664], ["N", "4a", 0.113, 0.2601, 0.2719], ["S", "4a", 0.3149, 0.0468, 0.2627], ["Cl", "4a", 0.182, 0.402, 0.0793]], "relaxed_in": "r²SCAN+rVV10", "starting_structure": "a measured one from the Crystallography Open Database"}, "ground_state": {"method": "r²SCAN+rVV10", "program": "dft", "energy_above_hull_meV_per_atom": 259, "magnetic_order": "none"}, "notes_on_the_results": {"notes": ["Electrons, whose edge lies at the zone-boundary point k = (1, 0, 0): 9.09 mₑ along b, 18.0 along c and 1400 along a, with a harmonic mean of 18.0. Their density-of-states mass, with all bands and valleys, is 11.3 mₑ. At the edge's own wavevector, the next band lies 0.03 eV higher. Among the states within 0.1 eV of the edge, that vertical distance falls to zero.", "Holes, whose edge lies at the zone-boundary point k = (0.5, 0.5, 0): 3.29 mₑ along b, 36.9 at 4° from c and 270 at 4° from the normal to the bc plane, with a harmonic mean of 8.96. Their density-of-states mass, with all bands and valleys, is 9.48 mₑ. At the edge's own wavevector, the next band lies 0.02 eV lower. Among the states within 0.1 eV of the edge, that vertical distance falls to zero.", "The remaining notes are on the crystal's structure and ground state.", "In our tests on crystals of molecules, so narrow a gap in r²SCAN+rVV10 was typically 25 to 40% narrower than HSE06's, which may itself be too narrow."], "on_the_method": {"known_error": "We have no test on crystals of molecules or on bands as narrow as its electrons' and holes', whose masses depend strongly on the functional, and whose real carriers often hop as small polarons."}}, "run_times": {"this_property": ["r²SCAN+rVV10 single point with band energies, 5 runs (66 atoms, 20 k-points): from 20 s (bands at 1 k-point) to 6.9 min (bands at 320 k-points) on 16 vCPUs (Intel Xeon), summing to 13 min.", "BoltzTraP2, band interpolation and Boltzmann transport (66 atoms, 6 bands, 144 irreducible k-points): 3 s on 4 vCPUs (AMD EPYC).", "Together these used 3.5 vCPU-hours."]}}